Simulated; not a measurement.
{"formula": "Ag2FeF5", "space_group": "Immm", "property": "phonon spectrum", "method": {"name": "harmonic phonons by finite displacements in r²SCAN+U", "program": "The DFT code for the forces and phonopy 4.13 for the dynamical matrices, with our own scripts for the force constants, their interpolation and the sums", "known_error": "In our tests of r²SCAN on magnetic insulators, mostly with a U, the highest optical frequency at Γ, without any longitudinal shift, was typically 1% from the measured one and at worst 35% (17 crystals), and the entropy, which lacks the spins' part, up to 22% too low (4). Those tests had phonopy's usual interpolation, and not this one, which hasn't been tested against measurement. It's least sure for the softest sound waves, which it can make too stiff or too soft, and so for the displacements, above all in layers, chains or molecules."}, "notes": ["The force constants are from frozen waves at 6 distinct wavevectors, on a superlattice that is at least 7 Å across.", "Its magnetic state has less symmetry than its space group, as has any distortion that comes with it, which can split modes, and where it makes two kinds of one named point, the softer is listed.", "The LO–TO splitting is from Born charges and ε∞ found by perturbation theory with PBEsol+U, on the crystal as relaxed in PBEsol+U, with a U of 3.5 eV on Fe, so the longitudinal modes and the highest frequency are less sure than the rest.", "The optical frequencies at Γ are without the shift of the longitudinal modes.", "On a superlattice under 10 Å across the displacements may be off by 5% or more, since it has few of the long waves on which they rest.", "The sums over the modes are given whether or not the crystal survives to each temperature, and leave out anharmonicity, thermal expansion and the spins' part.", "An instability between the calculated wavevectors could be missed, as could a weak one to a uniform strain.", "The Debye temperature is that of a Debye spectrum with the same mean frequency, and can lie far from the usual one, which rests on the sound waves.", "Wavevectors q are in the reciprocal axes of the conventional cell.", "The remaining notes are on the crystal's structure and ground state.", "In our tests on five chlorides and bromides, the gap in r²SCAN with a U was up to 1.5 eV too narrow. We have tested no fluoride, whose gap may be several eV too narrow.", "r²SCAN+U can choose the wrong magnetic order, or give one to a crystal that really has none."], "values": {"has_imaginary_modes": false, "highest_frequency_cm-1": 575, "optical_frequencies_at_gamma_cm-1": [75, 84, 91, 93, 106, 115, 126, 135, 167, 176, 182, 235, 237, 244, 264, 267, 370, 449, 472, 493, 507], "highest_longitudinal_frequency_at_gamma_cm-1": 565, "frequencies_at_zone_boundary_cm-1": {"q = (1/2, 0, 1/2)": [31, 62, 64, 71, 74, 99, 109, 110, 121, 126, 134, 200, 224, 238, 256, 262, 275, 288, 351, 369, 418, 448, 485, 572], "q = (1/2, 1/2, 0)": [34, 45, 64, 88, 89, 93, 102, 121, 122, 159, 187, 212, 217, 236, 240, 246, 266, 299, 356, 391, 396, 449, 481, 570], "q = (0, 0, 1)": [35, 40, 43, 57, 63, 97, 110, 110, 122, 130, 153, 161, 162, 176, 227, 242, 248, 273, 298, 350, 469, 491, 507, 529], "q = (0, 1/2, 1/2)": [56, 57, 59, 69, 70, 71, 104, 106, 115, 144, 167, 169, 184, 197, 223, 237, 248, 256, 276, 400, 455, 484, 506, 532]}, "dispersion_cm-1": {"(ζ, 0, 0)": {"ζ = 0": [0, 0, 0, 75, 84, 91, 93, 106, 115, 126, 135, 167, 175, 182, 237, 244, 264, 267, 312, 370, 449, 472, 493, 565], "ζ = 1/4*": [34, 45, 72, 72, 73, 85, 97, 101, 116, 153, 155, 178, 199, 210, 251, 259, 266, 267, 326, 363, 446, 463, 473, 574], "ζ = 1/2*": [33, 46, 63, 83, 86, 97, 103, 103, 119, 126, 141, 211, 213, 238, 251, 264, 280, 286, 351, 368, 420, 448, 483, 572], "ζ = 3/4*": [40, 48, 58, 59, 75, 86, 103, 104, 124, 138, 165, 189, 207, 216, 221, 240, 270, 290, 312, 347, 438, 462, 508, 560], "ζ = 1": [35, 40, 43, 57, 63, 97, 110, 110, 122, 130, 153, 161, 162, 176, 227, 242, 248, 273, 298, 350, 469, 491, 507, 529]}, "(0, ζ, 0)": {"ζ = 0": [0, 0, 0, 75, 84, 91, 93, 115, 125, 126, 135, 175, 180, 182, 235, 244, 258, 264, 267, 370, 472, 493, 507, 531], "ζ = 1/4*": [19, 32, 61, 69, 83, 90, 98, 104, 123, 123, 149, 177, 181, 191, 233, 236, 258, 260, 263, 387, 463, 490, 507, 533], "ζ = 1/2*": [37, 62, 64, 70, 72, 79, 103, 105, 115, 143, 165, 169, 184, 198, 222, 237, 246, 261, 273, 392, 470, 484, 506, 526], "ζ = 3/4*": [46, 50, 57, 61, 67, 98, 101, 107, 116, 132, 164, 172, 173, 181, 222, 241, 245, 268, 288, 366, 482, 498, 507, 508], "ζ = 1": [35, 40, 43, 57, 63, 97, 110, 110, 122, 130, 153, 161, 162, 176, 227, 242, 248, 273, 298, 350, 469, 491, 507, 529]}, "(0, 0, ζ)": {"ζ = 0": [0, 0, 0, 75, 84, 91, 106, 115, 119, 126, 135, 167, 175, 190, 235, 237, 244, 267, 297, 370, 449, 493, 507, 519], "ζ = 1/4*": [10, 14, 30, 73, 76, 86, 108, 118, 119, 126, 137, 166, 174, 189, 233, 238, 245, 268, 297, 366, 453, 493, 507, 520], "ζ = 1/2*": [20, 27, 59, 63, 70, 74, 108, 119, 123, 128, 142, 164, 170, 184, 230, 240, 246, 270, 297, 358, 461, 492, 507, 524], "ζ = 3/4*": [28, 38, 49, 62, 65, 83, 109, 115, 124, 129, 148, 163, 165, 179, 228, 242, 247, 272, 298, 352, 467, 491, 507, 528], "ζ = 1": [35, 40, 43, 57, 63, 97, 110, 110, 122, 130, 153, 161, 162, 176, 227, 242, 248, 273, 298, 350, 469, 491, 507, 529]}}, "density_of_states": {"bin_width_cm-1": 40, "percent_of_modes": [3, 17, 14, 11, 7, 11, 11, 4, 2, 4, 2, 6, 4, 2, 2]}, "mean_frequency_cm-1": 221, "mean_frequency_by_element_cm-1": {"Ag": 85, "Fe": 277, "F": 264}, "debye_temperature_of_the_mean_frequency_K": 424, "widest_gap_cm-1": 0, "zero_point_energy_meV_per_atom": 41.1, "vibrational_free_energy_meV_per_atom": {"50 K": 40, "100 K": 36, "200 K": 18, "298 K": -9, "600 K": -135, "1000 K": -360}, "vibrational_entropy_J_per_K_mol_atoms": {"50 K": 4.3, "100 K": 11.3, "200 K": 22.8, "298 K": 31.2, "600 K": 47.5, "1000 K": 60.0}, "isochoric_heat_capacity_J_per_K_mol_atoms": {"50 K": 7.1, "100 K": 13.4, "200 K": 19.6, "298 K": 22.1, "600 K": 24.1, "1000 K": 24.6}, "isochoric_specific_heat_at_298_K_J_per_g_K": 0.482, "mean_on_site_force_constant_N_per_m": {"Ag": 58, "Fe": 325, "F": 101}, "rms_displacement_along_one_axis_at_298_K_Å": {"Ag": 0.13, "Fe": 0.094, "F": 0.143}, "rms_displacement_along_one_axis_at_0_K_Å": {"Ag": 0.047, "Fe": 0.042, "F": 0.07}, "rms_displacement_by_axis_at_298_K_Å": {"Ag": {"a": 0.11, "b": 0.14, "c": 0.137}, "Fe": {"a": 0.076, "b": 0.095, "c": 0.109}, "F": {"a": 0.134, "b": 0.144, "c": 0.152}}}, "structure": {"cell": {"a": 3.91, "b": 5.593, "c": 10.06}, "sites": [["Ag", "4i", 0, 0, 0.3527], ["Fe", "2a", 0, 0, 0], ["F", "2b", 0, 0.5, 0.5], ["F", "8l", 0, 0.2433, 0.1355]], "relaxed_in": "r²SCAN+U (U = 2.5 eV on Fe)", "starting_structure": "a calculated one from the Alexandria database"}, "ground_state": {"method": "r²SCAN+U", "program": "dft", "energy_above_hull_meV_per_atom": 0, "magnetic_order": "antiferromagnetic"}, "notes_on_the_results": {"notes": ["For the interpolation, each force constant, apart from the dipoles' part, which is summed by Ewald's method, is shared among its pair's periodic images, with weights that fall as the seventh power of their distance, and the shares are then adjusted to meet Born and Huang's conditions of rotational invariance and zero stress. That leaves the modes at the superlattice's own wavevectors as they were calculated.", "The zone's boundary is listed only where a wave doubles the cell. The softest mode there has 53% of its kinetic energy on Ag and 47% on F. F moves furthest.", "The spectrum has no gap wider than 6 cm⁻¹.", "The forces are those of its calculated antiferromagnetic order at 0 K.", "The dispersion's lines are in the reciprocal axes of the conventional cell, and run from Γ up to the wave that doubles the primitive cell. A point with * is interpolated, which is least sure for the lowest branches, and can make a real mode imaginary, or an imaginary one real. At ζ = 0 the longitudinal modes have their shift for that direction. On a superlattice under 10 Å across, a low mode with * can be off by half or more, as one was in our test of HfVGe. The moments make some equivalent directions unlike. Each line is only one of those, and its indices don't say which.", "The remaining notes are on the crystal's structure and ground state.", "The crystal's relaxation began in space group C2/c with 16 atoms in the primitive cell, and ended within 0.03 Å of the higher symmetry of space group Immm."]}, "run_times": {"this_property": ["r²SCAN+U single point, 71 runs (spin-polarised): from 9 s (16 atoms, 96 k-points) to 61 s (32 atoms, 48 k-points) on 16 vCPUs (AMD EPYC), summing to 37 min.", "PBEsol+U single point, 2 runs (spin-polarised): 11 s (32 atoms, 24 k-points) and 15 s (16 atoms, 180 k-points) on 16 vCPUs (AMD EPYC).", "PBEsol+U relaxation, 2 runs (32 atoms, spin-polarised): 21 s (90 k-points, 2 steps) and 25 s (24 k-points, 7 steps) on 16 vCPUs (AMD EPYC).", "PBEsol+U single point with band energies, 3 runs (16 atoms, 180 k-points, spin-polarised): from 14 s (bands at 15 k-points) to 17 s (bands at 189 k-points) on 16 vCPUs (AMD EPYC), summing to 46 s.", "PBEsol+U DFPT permittivity and Born charges with their ground state (16 atoms, 100 k-points, 144-point k-mesh for the field's response in a reduced basis, spin-polarised): 5.3 min on 16 vCPUs (AMD EPYC).", "phonopy, phonon spectrum and thermal properties from given force constants (8 atoms): 3 s on 4 vCPUs (AMD EPYC).", "phonopy, phonon spectrum and thermal properties from given force constants (8 atoms): 29 s on 1 vCPU (Intel Xeon).", "phonopy, phonon density of states from given force constants (8 atoms): 12 s on 1 vCPU (Intel Xeon).", "phonopy, phonon dispersion from given force constants (8 atoms): 1 s on 1 vCPU (Intel Xeon).", "Together these used 12 vCPU-hours."]}}